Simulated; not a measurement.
{"formula": "Cd3In2S6", "space_group": "R3", "property": "refractive index and optical absorption", "method": {"name": "r²SCAN+rVV10 by independent particles, moved to HSE06's gap, without excitons, local fields, phonons or spin–orbit coupling", "program": "dft", "known_error": "In our tests on 54 crystals with direct gaps over 1.2 eV, it missed the refractive index measured below the gap by 3% on average, while Abbe numbers were about a quarter too high, and absorption near the edge was often only half the measured."}, "notes": ["The onsets share the error of HSE06's gap. In our tests on 150 semiconductors to which it gave 1 to 4 eV, HSE06 missed the measured gap by 0.3 eV on average, and was up to about 1 eV too narrow in ionic ones.", "The remaining notes are on the crystal's structure and ground state.", "The gap in r²SCAN+rVV10 is typically 20 to 30% too narrow, by our tests."], "structure": {"cell": {"a": 7.047, "c": 19.707}, "sites": [["Cd", "9b", 0.001, 0.3098, 0], ["In", "3a", 0, 0, 0.1669], ["In", "3a", 0, 0, 0.4999], ["S", "3a", 0, 0, 0.2929], ["S", "3a", 0, 0, 0.6261], ["S", "3a", 0, 0, 0.9428], ["S", "9b", -0.0047, 0.3329, 0.1288]], "relaxed_in": "r²SCAN+rVV10", "starting_structure": "a calculated one, made by putting other elements into a structure from the Materials Project or the Crystallography Open Database and relaxing it with the learned potential PET-OMat"}, "values": {"refractive_index_at_long_wavelengths": 2.31, "electronic_permittivity": 5.32, "refractive_index_at_589_nm": 2.48, "refractive_index_at_589_nm_by_polarisation": {"across c": 2.46, "along c": 2.5}, "birefringence_at_long_wavelengths": 0.02, "birefringence_at_589_nm": 0.043, "abbe_number": null, "onset_of_direct_absorption_at_1_per_μm_eV": 2.34, "onset_above_band_gap_eV": 0.06, "onset_of_direct_absorption_at_10_per_μm_eV": 3.8, "direct_absorption_at_589_nm_per_μm": 0, "efficiency_of_an_ideal_solar_cell_0.5_μm_thick_by_direct_absorption_percent": 15.3}, "ground_state": {"method": "r²SCAN+rVV10", "program": "dft", "energy_above_hull_meV_per_atom": 60, "magnetic_order": "none"}, "notes_on_the_results": {"notes": ["Every transition is moved up by 0.61 eV, which makes the least direct gap 2.28 eV, as in HSE06. That is also its band gap.", "The transition across r²SCAN+rVV10's least direct gap, at Γ, is allowed: its Kane energy 2|p|²/m is 2.04 eV, as a mean over polarisations (0.00 across c and 6.1 along c). Another strong transition lies only 0.07 eV higher, and isn't counted.", "The polarisations' onsets lie close together: their spread, from where one reaches 1 per μm to where all do, is 0.08 eV.", "Up to 9 eV, the mean ε₂, smoothed by 0.1 eV, has peaks of 7.1 at 6.1 eV and 8.0 at 7.3 eV.", "The mean index rises by 0.1491 from 656 to 486 nm, for an Abbe number of 9.9, which doesn't count, since the crystal absorbs at or near those wavelengths.", "Sunlight (AM1.5G) offers 9.3 mA/cm² above the band gap of 2.28 eV, of which a film 500 nm thick on a mirror, with no reflection at its front, absorbs 8.4. With only the radiative loss of a perfect absorber with that gap, a film's efficiency would be 15.3%."]}, "run_times": {"this_property": ["HSE06 single point with band energies (11 atoms, 50 k-points, bands at 3 k-points): 42 s on 16 vCPUs (AMD EPYC).", "r²SCAN+rVV10 single point with independent-particle optics (11 atoms, 4×4×4 k-mesh, 113 bands, k·p interpolation between the k-points): 26 s on 4 vCPUs (AMD EPYC).", "r²SCAN+rVV10 single point with independent-particle optics (11 atoms, 4×4×4 k-mesh, 1 k-point for the optics, 20 empty bands): 34 s on 4 vCPUs (Intel Xeon).", "Together these used 15 vCPU-minutes."]}}